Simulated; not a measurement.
{"formula": "Ca2Co2P2N", "space_group": "C2/m", "property": "magnetic ground state among collinear orders", "method": {"name": "r²SCAN", "program": "dft", "known_error": "On metals of V to Ni other than oxides and halides in our tests, it told rightly whether a magnet has a net moment or is an antiferromagnet in 82 of 96, made strong magnets' net moments 14% too large on average, and gave moments to 13 of 22 that have no magnetic order. Its competing phases and elements may have used any of our builds. Put on one zero, their energies agreed within 0.13 meV per atom in nine of ten, but about one magnetic run in fifty ended in another state."}, "notes": ["The moments are spins alone, and a site's is that within a sphere whose radius is about 0.4 of its atom's shortest bond.", "Moments that are too large can reverse the polarisation's sign, as they do in iron.", "In our tests r²SCAN made most magnetic metals' net moments too large, a few by over half. A weak moment can be several times too large, and even a large one may not be real.", "r²SCAN puts the magnetic metals Cr, Fe and Co too low in energy beside many of their compounds, so this crystal's energy above the hull may be too high."], "caution": "Some of these results are doubtful; see the notes after them.", "structure": {"cell": {"a": 10.735, "b": 3.685, "c": 6.58, "beta": 124.45}, "sites": [["Ca", "4i", 0.4431, 0, 0.702], ["Co", "4i", 0.1884, 0, 0.0727], ["P", "4i", 0.186, 0, 0.7353], ["N", "2a", 0, 0, 0]], "relaxed_in": "r²SCAN", "starting_structure": "a calculated one from the Alexandria database"}, "values": {"magnetic_order": "ferromagnetic", "kind_of_order_is_decided_in_this_method": true, "net_moment_μB_per_formula_unit": 1.66, "magnetisation_T": 0.18, "site_moments_μB": {"Co": 0.69, "N": 0.16}, "spin_polarisation_at_fermi_level_percent": -6, "list_of_orders": [{"order": "parallel spins", "energy_meV_per_magnetic_atom": 0}, {"order": "spins opposed in none of the Co–Co pairs at 2.74 Å, none at 3.59 Å, all at 5.32 Å and all at 5.82 Å", "energy_meV_per_magnetic_atom": 6.7}, {"order": "spins opposed in 1/4 of the Co–Co pairs at 2.74 Å, none at 3.59 Å, 3/4 at 5.32 Å and all at 5.82 Å", "energy_meV_per_magnetic_atom": 11.4}, {"order": "spins opposed in none of the Co–Co pairs at 2.74 Å, all at 3.59 Å, none at 5.32 Å and all at 5.82 Å (0.9 μB on Co)", "energy_meV_per_magnetic_atom": 13.3}]}, "ground_state": {"method": "r²SCAN", "program": "dft", "energy_above_hull_meV_per_atom": 163}, "notes_on_the_results": {"notes": ["By their coarse meshes of k-points, the list's energies can be several meV off.", "The polarisation is averaged over about 0.1 eV, and is negative since it favours the minority spin.", "The pairs that N bridges at over 140° are Co–N–Co at 3.59 Å (180°).", "This is the lowest state found from 14 collinear starts. The list's distances and energies, per Co, are from rougher runs with fewer k-points, on the structure relaxed from parallel spins. With the two compared states relaxed and with the full k-points, the best other state (spins opposed in none of the pairs at 2.74 Å, all at 3.59 Å, none at 5.32 Å and all at 5.82 Å) lies 5.5 meV per Co higher. The list leaves out further states, from +17.0 up."]}}